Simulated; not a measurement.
{"formula": "Ca3RhIn3Ge2", "space_group": "P-62m", "property": "band gap", "method": {"name": "HSE06, without phonons or spin–orbit coupling", "program": "dft", "known_error": "In our tests HSE06 closed several narrow gaps, of up to 0.3 eV, and an optical one of 0.75 eV. A zero can also be false where the real crystal has a lower symmetry."}, "values": {"band_gap_eV": 0.0, "band_gap_with_spin_orbit_eV": null}, "structure": {"cell": {"a": 7.339, "c": 4.392}, "sites": [["Ca", "3f", 0.4143, 0, 0], ["Rh", "1a", 0, 0, 0], ["In", "3g", 0.7579, 0, 0.5], ["Ge", "2d", "1/3", "2/3", 0.5]], "relaxed_in": "r²SCAN", "starting_structure": "a calculated one from the Alexandria database"}, "ground_state": {"method": "r²SCAN", "program": "dft", "energy_above_hull_meV_per_atom": 43, "band_gap_eV": 0.0, "magnetic_order": "none"}, "notes_on_the_results": {"notes": ["HSE06 with spin–orbit coupling wasn't run, since so plain a metal would have no gap with it either."]}, "run_times": {"this_property": ["HSE06 single point with band energies (9 atoms, 96 k-points, bands at 7 k-points): 59 s on 16 vCPUs (AMD EPYC)."]}}